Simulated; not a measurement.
{"formula": "Ag6AuGe", "space_group": "Amm2", "property": "Mössbauer parameters", "of": {"nucleus": "197Au"}, "method": {"name": "r²SCAN", "program": "dft", "known_error": "Those of linear gold(I) were 11 to 38% too small, and those of square-planar gold(III) up to 1.9 mm/s off, most of all where the measured one is near zero."}, "notes": ["Spin–orbit coupling is left out, which can move the gradients at and beside Au. In our tests it moved some heavy elements' by next to nothing, and Bi's in Bi₂Se₃ by over half."], "values": {"sites": {"Au": {"isomer_shift_mm_per_s": null, "quadrupole_splitting_mm_per_s": -0.38, "Vzz_1e21_V_per_m2": -3.45, "asymmetry": 0.49, "Vzz_axis": "along c"}}}, "structure": {"cell": {"a": 4.755, "b": 5.787, "c": 10.07}, "sites": [["Ag", "2a", 0, 0, 0], ["Ag", "2b", 0.5, 0, 0.1639], ["Ag", "4d", 0, 0.2481, 0.2516], ["Ag", "4e", 0.5, 0.2497, 0.9136], ["Au", "2a", 0, 0, 0.5034], ["Ge", "2b", 0.5, 0, 0.6636]], "relaxed_in": "r²SCAN", "starting_structure": "a calculated one from the Alexandria database"}, "ground_state": {"method": "r²SCAN", "program": "dft", "energy_above_hull_meV_per_atom": 74, "magnetic_order": "none"}, "notes_on_the_results": {"notes": ["The parameters are for atoms at rest. Velocities are for the γ ray of 77.3 keV. The splitting has the sign of eQVzz, for the ground level's tabulated quadrupole moment Q of +547 mb (Stone, IAEA, INDC(NDS)-0833, 2021).", "At Au the isomer shift comes out as +1.26 mm/s.", "By Löwdin's projections in the DFT code, Au's d orbitals hold 9.76 electrons, and dxy + dx²−y² − (dxz + dyz)/2 − dz² is 0.00, with z along the axis of Vzz. These counts move charge from anions to cations, so they compare only between sites with like neighbours, and to about 0.03 electron. A positive imbalance makes Vzz more positive, but uneven p orbitals, which aren't counted, often outweigh it.", "The isomer shift is against a source in Pt, from the density at the nucleus by a straight line that is fitted to the measured shifts of 12 sites. It misses those by nearly a fifth of their range, so the shift isn't given as a value."]}, "run_times": {"this_property": ["r²SCAN single point with electric field gradients (8 atoms, 2,880 k-points): 2.6 min on 4 vCPUs (Intel Xeon).", "r²SCAN single point with electric field gradients on a coarser k-mesh as a check (8 atoms, 1,344 k-points): 2.0 min on 4 vCPUs (Intel Xeon).", "r²SCAN single point (8 atoms, 672 k-points): 52 s on 4 vCPUs (AMD EPYC).", "Together these used 22 vCPU-minutes."]}}